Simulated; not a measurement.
{"step": "the O vacancy + H₂ → 2 H on its cations", "site": "a vacancy of O", "place": "0.7 Å into the amorphous Y₂O₃ from interface 1, amorphous Y₂O₃ under amorphous SiO₂", "stack": "amorphous Y₂O₃ on amorphous SiO₂", "series": ["the reactions of one O vacancy (at O57, a vacancy of O) in a stack of amorphous Y₂O₃ on amorphous SiO₂, by the reagent"], "model": "The clean cell has 205 atoms and is 11.0 × 11.0 Å in the plane. It repeats 12 Å of amorphous Y₂O₃ and 13 Å of amorphous SiO₂, with no vacuum. The periodic stack has 12 Å of amorphous Y₂O₃ and 13 Å of amorphous SiO₂, with two abrupt interfaces and no hydrogen. Both glasses were melted and quenched together, with walls to keep their cations from mixing, on the learned potential NEP89, and then annealed on the learned potential PET-MAD, while a restraint kept the layers from polarising along the normal. This one was chosen from 8 that r²SCAN relaxed, by their energies, gaps, built-in fields and odd coordinations. r²SCAN aged it by keeping whichever of 770 local disturbances lowered it, and relaxed its atoms and its period at a fixed area. The disorder of so small a cell leaves a built-in field of about 0.5 V/nm in the amorphous Y₂O₃, in r²SCAN. It is one model of many possible local structures.", "method": "Plane-wave PAW DFT in our DFT code, with waves that fade out about a cutoff of 510 eV and end at 561, the one k-point (¼, ¼, ¼) and 0.01 eV of Gaussian smearing. A model of springs sketched routes for this step, with its possible partners and the sides from which they meet. PET-MAD and another learned potential followed those, and proposed 4 routes. The meta-GGA r²SCAN took a single point at each one's top, and relaxed the ends of the lowest 2, with all atoms free in a fixed lattice. It ran a climbing-image nudged elastic band of five inner images on 2 of them, and the one with about the lowest top is given, with a preference for the named bonds and for low ends. The screened hybrid HSE06 then relaxed that route's ends and band again. The values in the double range-separated hybrid HISS are single points on HSE06's structures. The values in r²SCAN+rVV10 and the GGA RPBE are single points on r²SCAN's structures. The periodic images of each stage's fitted dipole are removed by this study's own model of layered dielectrics. Every functional's start, top and end were solved with a search for lower electronic states. This is one step at one site of one model, and another mechanism can be lower. The energies have no vibrations, tunnelling or temperature.", "known_errors": "Against 10 measured activation energies of H₂'s reaction with dangling bonds and of the H's loss, with zero-point terms, HSE06 was 0.35 eV off on average (16% of their size). That missed our marks, but beat predicting no change between like cases. The others' mean misses were: HISS 0.36 eV (17%), r²SCAN 0.39 eV (18%). At the Si and Ge of a channel, its barriers counted from H₂ in the gas were on average 0.33 eV too low (21%), and its energies to free an H atom 0.48 eV too high (18%). Some of the measured barriers count from H₂ dissolved in the oxide, which could move that first error by 0.1 eV (6%) either way. Those are all in Si, SiGe, SiC or SiO₂, and no other material's, passivant's or step's energy was checked. In 162 cases drawn at random, a wider search from another seed found a top over 0.1 eV lower in r²SCAN for 11, by up to 1.05 eV (65% of its barrier). In 124 cases, VASP's r²SCAN barrier on the same structures differed by 0.01 eV on average (0.9%). A site alone was relaxed once from the clean stack's structure, with no search for lower forms. ", "notes": ["In HSE06 and r²SCAN the start's H₂ is stretched, so it is bound to the site and not free.", "In r²SCAN the start lies under 0.03 eV below the top, and so is hardly a minimum.", "The two paths differ in whether Y36–O72 changes, so some of the functionals' spread may come from that."], "conventions": "The reaction energy is the end's less the start's. Each is this route's own local minimum, with the reactants or the products side by side, and their lowest form can lie well under it. Atoms keep their numbers in the clean stack, but for added ones and the site's own H, which follow those, and z runs across the layers. Each near atom is given in one periodic image, so a bond may cross the cell's edge. An IAO charge is an atom's charge in our DFT code's intrinsic atomic orbitals.", "bonds_in_HSE06": {"broken": ["Y16–O170", "Y36–H207", "H206–H207"], "formed": ["Y16–H207", "Y36–O72", "Si103–H207"]}, "barrier_eV": {"HSE06": 0.06, "HISS": 0.1, "r²SCAN": 0.03, "r²SCAN+rVV10": 0.03, "RPBE": 0.03}, "reverse_barrier_eV": {"HSE06": 1.34, "HISS": 1.5, "r²SCAN": 1.26, "r²SCAN+rVV10": 1.22, "RPBE": 1.22}, "reaction_energy_eV": {"HSE06": -1.28, "HISS": -1.4, "r²SCAN": -1.23, "r²SCAN+rVV10": -1.19, "RPBE": -1.19}, "eV over the neutral site alone and H₂ in the gas": {"start": {"HSE06": 0.9, "HISS": 0.89, "r²SCAN": 0.79, "r²SCAN+rVV10": 0.69, "RPBE": 1.15}, "top": {"HSE06": 0.97, "HISS": 0.99, "r²SCAN": 0.82, "r²SCAN+rVV10": 0.72, "RPBE": 1.18}, "end": {"HSE06": -0.37, "HISS": -0.51, "r²SCAN": -0.44, "r²SCAN+rVV10": -0.5, "RPBE": -0.04}}, "agreement_of_the_functionals": {"spread_of_the_barrier": "0.07 eV, or 117% of HSE06's barrier", "all_give_the_reaction_energy_one_sign": true}, "paths": {"HSE06": {"distance_along_it_angstrom": [0.0, 0.86, 1.63, 2.23, 2.96, 3.77, 4.43], "uncorrected_energy_eV": [0.0, 0.06, -0.89, -1.21, -1.22, -1.25, -1.28], "lengths_angstrom": {"Y5–H206": [2.48, 2.28, 2.1, 2.05, 2.05, 2.11, 2.17], "Y16–O170": [2.51, 2.62, 2.54, 2.72, 3.13, 3.54, 3.65], "Y16–H206": [4.25, 3.86, 3.95, 3.87, 3.64, 3.32, 3.11], "Y16–H207": [3.6, 3.07, 2.49, 2.17, 2.11, 2.07, 2.06], "Y36–O72": [3.46, 3.44, 3.38, 3.43, 3.39, 3.14, 2.54], "Y36–H206": [2.36, 2.22, 2.13, 2.11, 2.1, 2.11, 2.12], "Y36–H207": [2.31, 2.3, 2.53, 2.75, 3.03, 3.44, 3.71], "Si103–H207": [2.33, 1.9, 1.53, 1.49, 1.48, 1.46, 1.46], "H206–H207": [0.78, 0.9, 1.68, 1.97, 1.95, 2.02, 2.08]}}, "r²SCAN": {"distance_along_it_angstrom": [0.0, 0.69, 1.33, 1.92, 2.52, 3.11, 3.73], "uncorrected_energy_eV": [0.0, 0.03, -0.58, -1.18, -1.21, -1.22, -1.23], "lengths_angstrom": {"Y5–H206": [2.47, 2.31, 2.13, 2.06, 2.04, 2.06, 2.11], "Y16–O170": [2.53, 2.64, 2.57, 2.63, 2.9, 3.25, 3.54], "Y16–H206": [4.19, 3.88, 3.92, 3.94, 3.75, 3.55, 3.32], "Y16–H207": [3.53, 3.11, 2.63, 2.2, 2.14, 2.11, 2.07], "Y36–H206": [2.35, 2.24, 2.15, 2.12, 2.1, 2.1, 2.11], "Y36–H207": [2.3, 2.3, 2.46, 2.7, 2.88, 3.15, 3.44], "Si103–H207": [2.29, 1.95, 1.59, 1.5, 1.48, 1.47, 1.46], "H206–H207": [0.79, 0.89, 1.48, 2.0, 1.94, 1.96, 2.03]}}}, "hydrogen's_vibrations_in_r²SCAN": {"moving_atoms_with_all_others_held": ["H206", "H207"], "harmonic_modes_per_cm": {"start": [351, 644, 818, 992, 1216, 3474], "top": ["150i", 734, 990, 1214, 1477, 2276], "end": [593, 749, 933, 1160, 1398, 2462], "H₂ in the gas": [4437]}, "zero_point_energy_to_add_eV": {"barrier": {"H": -0.05, "D": -0.035}, "top_over_H₂_in_the_gas": {"H": 0.14, "D": 0.1}, "reverse_barrier": {"H": -0.037, "D": -0.026}, "reaction_energy": {"H": -0.012, "D": -0.009}}}, "rates": {"about": "Estimates as (kT/h) exp(−barrier/kT), with any zero-point term above, and with no entropy or tunnelling. They are for atoms that already lie as at that end, so the supply of a reactant isn't in them. A barrier under 0.15 eV has none, nor has a path with no top between its ends, or an end that is held or that lies over a dip. The isotope ratio is from the harmonic partition functions of the modes above. An error of 0.1 eV is a factor of 18 at 125 °C, and of 6 at 400 °C.", "reverse at 125 °C": {"log10_per_second": {"HSE06": -3.6, "HISS": -5.6, "r²SCAN": -2.6, "r²SCAN+rVV10": -2.1, "RPBE": -2.1}, "spread_in_decades": 3.5, "rate_over_that_with_D_for_every_moving_H": 1.6}, "reverse at 400 °C": {"log10_per_second": {"HSE06": 3.4, "HISS": 2.2, "r²SCAN": 4.0, "r²SCAN+rVV10": 4.3, "RPBE": 4.3}, "spread_in_decades": 2.1, "rate_over_that_with_D_for_every_moving_H": 1.5}}, "electrons_in_HSE06": {"gap of amorphous Y₂O₃, eV": 5.15, "start": {"iao_charges": {"H206": 0.01, "H207": 0.02, "Si103": 1.07, "Y36": 1.15, "Y16": 1.1, "Y5": 1.3}, "localised orbitals over the valence edge of amorphous Y₂O₃": [{"eV": 1.77, "spin": "both", "filling": 1.0, "largest_shares": {"Si103": 0.34, "O189": 0.12, "H207": 0.12, "Y16": 0.08}}, {"eV": 5.71, "spin": "both", "filling": 0.0, "largest_shares": {"Y5": 0.1, "H206": 0.08, "H207": 0.08, "Si103": 0.06}}]}, "top": {"iao_charges": {"H206": -0.12, "H207": 0.01, "Si103": 1.18, "Y36": 1.14, "Y16": 1.12, "Y5": 1.29}, "localised orbitals over the valence edge of amorphous Y₂O₃": [{"eV": 1.88, "spin": "both", "filling": 1.0, "largest_shares": {"Si103": 0.24, "H207": 0.17, "H206": 0.15, "O189": 0.08}}, {"eV": 5.9, "spin": "both", "filling": 0.0, "largest_shares": {"Y16": 0.07, "Y5": 0.06, "Y36": 0.05, "Y22": 0.03}}]}, "end": {"iao_charges": {"H206": -0.35, "H207": -0.26, "Si103": 1.61, "Y36": 1.17, "Y16": 1.2, "Y5": 1.27}, "localised orbitals over the valence edge of amorphous Y₂O₃": [{"eV": 0.3, "spin": "both", "filling": 1.0, "largest_shares": {"H206": 0.52}}, {"eV": 6.35, "spin": "both", "filling": 0.0, "largest_shares": {"H206": 0.07, "Y5": 0.06, "Y36": 0.05, "Y16": 0.04}}]}}, "ends_in_HSE06": {"start": [{"atom": "H206", "bonds_angstrom": {"H207": 0.779, "Y5": 2.48}, "bond_angles_degrees": [81.4]}, {"atom": "H207", "bonds_angstrom": {"H206": 0.779, "Y36": 2.311}, "bond_angles_degrees": [84.0]}, {"atom": "Si103", "bonds_angstrom": {"O189": 1.624, "O187": 1.647, "O170": 1.681}, "bond_angles_degrees": [100.6, 108.8, 112.8]}, {"atom": "Y36", "bonds_angstrom": {"O200": 2.14, "O79": 2.25, "O81": 2.252, "H207": 2.311, "O149": 2.41, "O95": 2.453}}, {"atom": "Y16", "bonds_angstrom": {"O81": 2.129, "O68": 2.135, "O56": 2.233, "O45": 2.252, "O170": 2.509}}, {"atom": "Y5", "bonds_angstrom": {"O178": 2.237, "O95": 2.258, "O155": 2.285, "O99": 2.309, "O189": 2.352, "H206": 2.48, "O180": 2.54}}], "end": [{"atom": "H206", "bonds_angstrom": {"Y36": 2.117, "Y5": 2.173}, "bond_angles_degrees": [113.3]}, {"atom": "H207", "bonds_angstrom": {"Si103": 1.46, "Y16": 2.062}, "bond_angles_degrees": [144.0]}, {"atom": "Si103", "bonds_angstrom": {"H207": 1.46, "O189": 1.59, "O170": 1.608, "O187": 1.612}, "bond_angles_degrees": [99.8, 101.6, 110.7, 111.5, 114.4, 116.7]}, {"atom": "Y36", "bonds_angstrom": {"H206": 2.117, "O200": 2.161, "O79": 2.161, "O95": 2.387, "O81": 2.413, "O72": 2.54, "O149": 2.819}}, {"atom": "Y16", "bonds_angstrom": {"H207": 2.062, "O81": 2.078, "O68": 2.123, "O56": 2.23, "O45": 2.254}}, {"atom": "Y5", "bonds_angstrom": {"H206": 2.173, "O95": 2.237, "O178": 2.241, "O155": 2.341, "O189": 2.433, "O180": 2.445, "O99": 2.505}}]}, "near_atoms_in_HSE06_angstrom": {"start": {"H207": [-0.57, -0.11, -0.2], "H206": [-1.16, -0.36, -0.64], "Si103": [1.07, -0.06, 1.45], "Y36": [0.56, 0.02, -2.21], "O189": [1.41, -1.65, 1.36], "O140": [-1.67, 1.63, 1.06], "Y5": [-0.47, -2.55, 0.29], "O187": [-0.11, 0.17, 2.57], "Si119": [-1.66, 0.35, 2.14], "O180": [-2.13, -1.01, 1.44], "O79": [-1.29, 1.31, -2.25], "O95": [-0.42, -2.21, -1.95], "Y16": [2.33, 2.01, -0.1], "O81": [1.48, 2.07, -2.05], "O170": [2.32, 0.84, 2.12], "O45": [0.6, 3.22, 0.69], "Si101": [-0.98, 3.12, 0.89], "O149": [2.71, -1.01, -1.85], "Y3": [-3.13, 1.74, -1.0], "O178": [1.34, -3.64, -0.43], "O155": [-2.63, -2.98, -0.34], "O44": [-3.83, -0.33, -1.48], "Y15": [-2.69, -2.06, -2.42], "O56": [4.29, 0.95, -0.2], "O200": [1.11, -0.19, -4.27], "Si130": [3.04, 1.98, 3.03], "O72": [-2.07, -1.04, -4.2], "O99": [-0.64, -4.79, 0.82], "O151": [2.0, 3.23, 3.19], "O68": [3.44, 3.78, -0.54], "O173": [4.36, 2.23, 2.12], "Y7": [2.97, 3.8, -2.84], "Si112": [5.33, 1.53, 0.94]}, "top, those over 0.1 Å from the start": {"H207": [0.0, 0.0, 0.0], "H206": [-0.7, -0.37, -0.43], "Si103": [1.1, -0.04, 1.55], "O170": [2.35, 0.81, 2.24]}, "end, those over 0.1 Å from the start": {"H207": [1.16, 0.82, 1.03], "H206": [0.15, -0.35, -0.35], "Si103": [1.27, -0.18, 2.09], "Y36": [0.18, -0.03, -2.44], "O189": [1.52, -1.62, 1.47], "O140": [-1.52, 1.6, 1.09], "Y5": [-0.41, -2.38, 0.2], "O187": [-0.16, 0.01, 2.8], "O180": [-2.07, -0.99, 1.33], "O79": [-1.41, 1.41, -2.16], "O95": [-0.47, -2.29, -2.04], "Y16": [2.23, 1.95, -0.32], "O81": [1.36, 2.07, -2.2], "O170": [2.46, 0.43, 2.99], "Y3": [-3.19, 1.72, -0.92], "O56": [4.17, 0.86, -0.12], "O200": [1.15, -0.16, -4.37], "Si130": [3.09, 1.89, 3.3], "O72": [-1.73, -0.77, -3.94], "O151": [1.96, 3.09, 3.2], "O68": [3.38, 3.71, -0.59], "O173": [4.29, 2.06, 2.22], "Si112": [5.24, 1.48, 0.97]}}, "other_routes_in_r²SCAN": ["Its top lies 0.85 eV under the given one's, and in it Si103–H207 also breaks and H206–H207 doesn't change as named."], "run_times": ["r²SCAN relaxation in our DFT code (205 atoms): 38 s on 16 vCPUs (AMD EPYC).", "r²SCAN single point with a search for lower states in our DFT code, 5 runs (204 to 206 atoms): 169 to 390 s each on 16 vCPUs (AMD EPYC, Intel Xeon).", "sketches of the reaction's routes from a model of springs: 6 s on 2 vCPUs (AMD EPYC).", "searches for saddles and their ends with a learned potential, and not DFT (206 atoms): 39 s on one shared H100.", "r²SCAN single point in our DFT code, 4 runs (206 atoms): 26 to 88 s each on 16 vCPUs (AMD EPYC, Intel Xeon).", "r²SCAN relaxation of a reaction's end in our DFT code, 5 runs (204 to 206 atoms): 81 to 297 s each on 16 vCPUs (AMD EPYC, AMD EPYC 9755, Intel Xeon 6975P-C).", "search of the reaction's routes with the learned potential PET-MAD (206 atoms): 799 s on 16 vCPUs (Intel Xeon).", "r²SCAN elastic band in our DFT code, 2 runs (206 atoms): 480 to 643 s each on 16 vCPUs (AMD EPYC).", "HSE06 relaxation in our DFT code (205 atoms): 310 s on 16 vCPUs (AMD EPYC).", "HSE06 single point with a search for lower states in our DFT code (205 atoms): 32 s on one H200.", "HSE06 relaxation of a reaction's end in our DFT code, 2 runs (206 atoms): 340 to 443 s each on 16 vCPUs (AMD EPYC).", "HSE06 elastic band in our DFT code (206 atoms): 2,853 s on 32 vCPUs (Intel Xeon).", "HSE06 single point with a search for lower states in our DFT code, 4 runs (204 to 206 atoms): 32 to 33 s each on one H100.", "HSE06 relaxation of a reaction's end in our DFT code (204 atoms): 17 s on one H100.", "HISS single point with a search for lower states in our DFT code, 4 runs (204 to 206 atoms): 48 to 50 s each on one H100.", "HISS single point with a search for lower states in our DFT code (205 atoms): 56 s on one H200.", "RPBE single point with a search for lower states in our DFT code, 5 runs (204 to 206 atoms): 78 to 143 s each on 16 vCPUs (AMD EPYC, Intel Xeon).", "r²SCAN+rVV10 single point with a search for lower states in our DFT code, 5 runs (204 to 206 atoms): 97 to 453 s each on 16 vCPUs (AMD EPYC, Intel Xeon).", "r²SCAN displacements of hydrogen in our DFT code, 3 runs (206 atoms): 376 to 599 s each on 16 vCPUs (Intel Xeon)."]}